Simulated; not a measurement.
{"formula": "NdTl3", "space_group": "Pm-3m", "property": "plasma frequency and Fermi velocity", "method": {"name": "r²SCAN", "program": "Our DFT code and BoltzTraP2 26.3.1", "known_error": "In our tests on 28 metals, its plasma frequencies missed the measured ones by 13% in the median and were mostly too high, most of all in the magnets Fe and FeSn, at 1.7 and 2.6 times the measured."}, "notes": ["BoltzTraP2 interpolated the bands from 1120 irreducible k-points. The sums over the Fermi surface are at 300 K, without spin–orbit coupling. The plasma frequency is Drude's, unscreened. All electrons are taken to have one mean free path λ, which isn't calculated. Correlations that make electrons heavier are left out.", "The remaining notes are on the crystal's structure and ground state.", "Nd is calculated as trivalent, with its 4f electrons held in the core, so their moment and levels are left out. Its PAW file is pslibrary's, regenerated with an added f projector that was set by agreement with VASP.", "The ground state's values with spin–orbit coupling are our DFT code's without it, plus the changes that VASP finds in r²SCAN, since our DFT code can't add it with our PAW files that hold 4f electrons in the core."], "values": {"plasma_frequency_eV": 5.84, "rms_fermi_velocity_1e5_m_per_s": 8.79, "resistivity_times_mean_free_path_1e-16_ohm_m2": 13.7}, "structure": {"cell": {"a": 4.796}, "sites": [["Nd", "1a", 0, 0, 0], ["Tl", "3c", 0, 0.5, 0.5]], "relaxed_in": "r²SCAN", "starting_structure": "a measured one from the Crystallography Open Database"}, "ground_state": {"method": "r²SCAN", "program": "our DFT code", "energy_above_hull_meV_per_atom": 0, "magnetic_order_without_4f_moments": "none"}, "notes_on_the_results": {"notes": ["On their own k-mesh, these sums have 0.47 states per eV and atom at the Fermi level.", "The remaining notes are on the crystal's structure and ground state.", "Spin–orbit coupling takes the ground state's density of states at the Fermi level from 0.47 to 0.58 per eV per atom."]}, "run_times": {"this_property": ["Our DFT code, r²SCAN single point with band energies, 8 runs (4 atoms, 500 k-points): from 6 s (bands at 40 k-points) to 14 s (bands at 320 k-points) on 4 vCPUs (AMD EPYC), summing to 90 s.", "Our DFT code, r²SCAN single point with band energies (4 atoms, 500 k-points, bands at 1,120 k-points): 11 s on 16 vCPUs (AMD EPYC).", "BoltzTraP2, band interpolation and Boltzmann transport, 5 runs (4 atoms, 3 bands): from 7 s (40 irreducible k-points) to 23 s (1,120 irreducible k-points) on 4 vCPUs (AMD EPYC), summing to 57 s.", "Together these used 13 vCPU-minutes."]}}